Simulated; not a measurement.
{"material": "MgY on 6H-SiC(0001)", "family": "contacts to silicon carbide", "design": {"semiconductor": "6H-SiC", "face": "(0001)", "contact": "MgY"}, "name": "MgY on 6H-SiC(0001)", "semiconductor": "6H-SiC", "semiconductor_face": "(0001)", "contact": "MgY", "contact_structure": "relaxed from COD 1539461", "contact_space_group": "Pm-3m", "spin": "none, so any magnetic order is left out", "terminating_element": null, "segregated_element": null, "method": "Periodic cells of alternating semiconductor and contact, each with two interfaces and its own orientation of the contact, which takes the strain. The learned potential PET-MAD chose each cell's endings and arrangement. Our DFT code then relaxed all but the semiconductor's middle in r²SCAN (PAW, 480 eV). A barrier joins r²SCAN's Fermi level to the bulk's HSE06 band edges through the electrostatic potential in that middle, with spin–orbit coupling in the valence edge. It is the named face's, and the interface energy is the mean of that face's and the opposite one's. The interface energy is against the bulk semiconductor and the strained contact, whose strain energy is the learned potential's, at the chemical potentials given, which are in the middle of any range that is left free, and against the pure element for any added atoms. That with no reservoir has each cell at the potentials that favour it least, of those that the two crystals allow. A relaxation has settled once its forces are under 0.12 eV/Å and the next step promises under 0.03 eV, or once they are under 0.35 eV/Å and two steps have gained under 0.03 eV.", "check_against_measurements": {"summary": "This method failed its comparison with measurements on such contacts. Against 8 published barriers of cleanly laid or reacted contacts on bare 6H-SiC, it was 0.39 eV off (root mean square), and 0.18 eV too high on average. Seven more, on oxygen-covered 3C-SiC, were 0.71 eV too low. Over all 15, the difference between two contacts was 0.51 eV off, which is worse than the 0.41 eV of predicting none, and had the right sign in only 12 of 23 pairs that differ by 0.2 eV or more. Most compounds, and interface energies, are unchecked. The calculated gaps are 0.11 to 0.14 eV under the measured ones in Hara's thesis (Kyoto University). So these values are this method's, and aren't known to be a real contact's.", "properties": {}}, "notes": ["with one cell, the barrier is that of the arrangement found, and another search could give a different one", "on this polar face the barrier is rough, as the potential's slope in the semiconductor's middle is followed in a straight line to the face", "every interface is clean and at 0 K; the search lets the outer 3 to 4 Å of each crystal mix, which for a reactive metal can take up most or all of the contact, as that may be only 11 Å thick", "the search is short and can miss the lowest arrangement, and the barriers have no image lowering or band bending", "the k-mesh is shifted to leave out the zone's centre, so states at a band's very edge aren't sampled; a negative barrier means that the Fermi level lies in the band, and its size is rough", "VASP supplied the band edges' small steps from the k-mesh to the true extrema, and the spin–orbit shift", "the search could add or remove outer atoms, so the element that meets the contact needn't be the one that usually ends this face"], "electron_barrier_eV": 0.78, "hole_barrier_eV": 2.13, "hse06_band_gap_eV": 2.91, "interface_energy_J_per_m2": 0.95, "interface_energy_with_no_reservoir_J_per_m2": 1.11, "values_are": "means over the cells", "cells_without_a_result": 0, "barrier_standard_error_eV": 0.27, "barrier_standard_error_is": "from the 0.27 eV by which such a contact's cells usually scatter", "chemical_potentials_against_the_elements_eV": {"Si": -0.36, "C": -0.36, "Mg": -0.13, "Y": -0.13}, "cells": [{"contact_face": "(111)", "contact_strains_percent": [-1.3, -1.3], "area_angstrom2": 24.6, "formula": "C23Mg5Si24Y6", "electron_barrier_eV": 0.78, "hole_barrier_eV": 2.13, "interface_energy_J_per_m2": 0.95, "rough_electron_barrier_at_the_opposite_face_eV": 1.96, "k_mesh": [6, 6, 1], "largest_force_eV_per_angstrom": 0.157, "relaxation_settled": true, "thickest_mixed_layer_angstrom": 0.2, "contact_atoms": 11, "contact_atoms_over_3.6_angstrom_from_the_semiconductors": 5, "structure_from_the_learned_potential": {"lattice_angstrom": [[0.0, 5.329, 0.0], [-4.615, -2.664, 0.0], [0.916, 2.689, 32.092]], "species": ["Y", "Mg", "C", "Y", "Si", "Si", "C", "C", "C", "Si", "Si", "Si", "C", "C", "C", "Si", "Si", "Si", "C", "C", "C", "Si", "Si", "Si", "C", "C", "C", "Si", "Si", "Si", "C", "C", "C", "Si", "Si", "Si", "C", "C", "C", "Si", "Si", "Si", "C", "C", "C", "Si", "Si", "Si", "Si", "C", "Y", "Mg", "Y", "Mg", "Y", "Mg", "Y", "Mg"], "cartesian_positions_angstrom": [[-2.917, 1.547, -12.796], [-1.45, 4.349, -12.212], [-2.284, 0.426, -10.622], [-4.585, -0.927, -10.41], [-3.13, 1.873, -9.764], [-1.482, 4.342, -9.652], [-4.617, -0.888, -7.898], [-3.082, 1.78, -7.867], [-1.54, 4.438, -7.811], [-3.115, -0.011, -7.264], [-4.609, -2.622, -7.246], [-1.508, 2.636, -7.246], [-3.079, 0.002, -5.35], [0.002, 0.0, -5.342], [-1.541, 2.659, -5.342], [0.001, 1.776, -4.724], [-1.54, 4.441, -4.729], [-3.077, 1.774, -4.722], [0.0, 1.776, -2.831], [-1.538, 4.441, -2.831], [-3.077, 1.776, -2.831], [-1.538, 0.888, -2.204], [-3.077, -1.776, -2.204], [0.0, 3.553, -2.204], [-1.538, 0.888, -0.317], [-3.077, -1.776, -0.317], [0.0, 3.553, -0.317], [-3.077, 0.0, 0.314], [0.0, 0.0, 0.314], [-1.538, 2.664, 0.314], [-3.077, 0.0, 2.206], [0.0, 0.0, 2.206], [-1.538, 2.664, 2.206], [-1.538, 0.888, 2.831], [-3.077, -1.776, 2.831], [0.0, 3.553, 2.831], [-1.533, 0.904, 4.725], [-3.09, -1.781, 4.728], [0.005, 3.544, 4.737], [0.005, 1.773, 5.382], [-1.548, 4.449, 5.294], [-3.075, 1.772, 5.354], [-1.562, -0.862, 7.128], [-3.062, 1.766, 7.271], [-4.592, -0.888, 7.37], [-1.54, 2.734, 7.804], [-4.633, 2.575, 7.834], [-2.999, 0.018, 7.981], [-1.279, 4.065, 9.862], [-2.697, -0.068, 9.845], [-0.35, 1.469, 10.241], [-3.483, 1.434, 11.324], [-2.001, -1.112, 12.566], [-0.456, 1.572, 13.55], [-3.524, 1.553, 14.708], [-1.982, -1.119, 15.886], [-0.451, 1.548, 16.818], [-3.524, 1.546, 18.104]]}, "structure_relaxed_in_r2scan": {"lattice_angstrom": [[0.0, 5.329, 0.0], [-4.615, -2.664, 0.0], [0.945, 2.691, 32.109]], "species": ["Y", "Mg", "C", "Y", "Si", "Si", "C", "C", "C", "Si", "Si", "Si", "C", "C", "C", "Si", "Si", "Si", "C", "C", "C", "Si", "Si", "Si", "C", "C", "C", "Si", "Si", "Si", "C", "C", "C", "Si", "Si", "Si", "C", "C", "C", "Si", "Si", "Si", "C", "C", "C", "Si", "Si", "Si", "Si", "C", "Y", "Mg", "Y", "Mg", "Y", "Mg", "Y", "Mg"], "cartesian_positions_angstrom": [[-2.917, 1.496, -12.783], [-1.477, 4.325, -12.201], [-2.298, 0.428, -10.618], [-4.593, -0.928, -10.416], [-3.132, 1.876, -9.743], [-1.475, 4.352, -9.642], [-4.621, -0.887, -7.916], [-3.08, 1.775, -7.863], [-1.536, 4.443, -7.806], [-3.115, -0.018, -7.259], [-4.605, -2.62, -7.243], [-1.509, 2.642, -7.244], [-3.081, 0.001, -5.35], [0.003, 0.001, -5.342], [-1.538, 2.659, -5.342], [0.0, 1.776, -4.72], [-1.539, 4.441, -4.728], [-3.076, 1.774, -4.723], [0.0, 1.776, -2.831], [-1.538, 4.441, -2.831], [-3.077, 1.776, -2.831], [-1.538, 0.888, -2.204], [-3.077, -1.776, -2.204], [0.0, 3.553, -2.204], [-1.538, 0.888, -0.317], [-3.077, -1.776, -0.317], [0.0, 3.553, -0.317], [-3.077, 0.0, 0.314], [0.0, 0.0, 0.314], [-1.538, 2.664, 0.314], [-3.077, 0.0, 2.206], [0.0, 0.0, 2.206], [-1.538, 2.664, 2.206], [-1.538, 0.888, 2.831], [-3.077, -1.776, 2.831], [0.0, 3.553, 2.831], [-1.527, 0.907, 4.72], [-3.084, -1.783, 4.722], [0.001, 3.543, 4.73], [0.011, 1.772, 5.387], [-1.546, 4.453, 5.299], [-3.075, 1.77, 5.349], [-1.55, -0.856, 7.131], [-3.053, 1.771, 7.252], [-4.585, -0.882, 7.352], [-1.54, 2.736, 7.808], [-4.622, 2.579, 7.856], [-2.994, 0.029, 7.961], [-1.388, 4.003, 9.922], [-2.698, -0.017, 9.827], [-0.326, 1.455, 10.237], [-3.462, 1.448, 11.306], [-1.992, -1.132, 12.604], [-0.452, 1.544, 13.589], [-3.522, 1.521, 14.712], [-1.979, -1.153, 15.913], [-0.44, 1.512, 16.856], [-3.51, 1.506, 18.123]]}}], "notes_on_the_results": {"notes": ["the search could add or remove atoms at the chemical potentials given, as if from a reservoir, and the interface energy includes what that gained; had the two crystals been their only source, with pure elements left over, the same cells would give 1.11 J/m², or less if those elements reacted in turn"]}, "run_times": ["structure search with the learned potential PET-MAD, 2 runs (58 to 103 atoms): 358 to 568 s each on 16 vCPUs (AMD EPYC).", "r²SCAN relaxation in our DFT code (58 atoms): 65 s on 16 vCPUs (AMD EPYC).", "r²SCAN single point in our DFT code (58 atoms): 59 s on 16 vCPUs (AMD EPYC)."]}